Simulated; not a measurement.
{"formula": "Sr6Bi2PN", "space_group": "P2_1/c", "property": "surface energy and band edges", "of": {"face": "(0 1 0)", "termination": "Sr, with Sr at 0.20 Å and Bi at 1.49 Å beneath it as cut"}, "method": {"name": "r²SCAN+rVV10 on a slab", "program": "dft"}, "notes": ["The cut breaks 7.1 Sr–Bi (3.58 to 3.85 Å), 2.4 Sr–N (2.63 Å) and 2.4 Sr–P (2.92 Å) bonds per nm², besides 2.4 Sr–Bi (4.19 Å) contacts, for the two new faces together.", "The slab is bare and stoichiometric. A learned potential (PET-OMat) chose its cut and starting positions, from which r²SCAN+rVV10 relaxed it.", "The values leave out spin–orbit coupling.", "The remaining notes are on the crystal's structure and ground state.", "Without spin–orbit coupling, the gap in r²SCAN+rVV10 of a compound of Pb, Bi or Po can be far wider than the real one, as it is in PbTe and Bi₂Te₃.", "With spin–orbit coupling a gap in r²SCAN+rVV10 is usually too narrow, so it needn't be nearer the real one than the gap without."], "caution": "Some of these results are doubtful; see the notes after them.", "structure": {"cell": {"a": 7.683, "b": 7.71, "c": 13.352, "beta": 125.06}, "sites": [["Sr", "4e", 0.2099, 0.0097, 0.2639], ["Sr", "4e", 0.2535, 0.6971, 0.0289], ["Sr", "4e", 0.3319, 0.2235, 0.0277], ["Bi", "4e", 0.2552, 0.0298, 0.7502], ["P", "2a", 0, 0, 0], ["N", "2d", 0.5, 0, 0.5]], "relaxed_in": "r²SCAN+rVV10", "starting_structure": "a calculated one from the Alexandria database", "slab": {"atoms": 40, "thickness_A": 15.4, "surface_cell": {"a": 7.68, "b": 10.93, "gamma": 90.1}}}, "values": {"surface_energy_J_per_m2": null, "ionisation_energy_eV": null, "electron_affinity_eV": null}, "ground_state": {"method": "r²SCAN+rVV10", "program": "dft", "energy_above_hull_meV_per_atom": 36, "magnetic_order": "none"}, "notes_on_the_results": {"notes": ["More than 3.5 Å below the face, neighbouring atoms move 0.5 Å against each other as the slab relaxes, so it may no longer be a piece of this crystal. So its figures are unreliable, and none is given as a value."], "on_the_method": {"known_error": "None applies, since it gives no value."}}, "run_times": {"this_property": ["The learned potential PET-OMat, first guess at the structure, which DFT may not use (20 atoms): 9 s on 4 vCPUs (AMD EPYC).", "The learned potential PET-OMat, screening and relaxations of candidate slabs, 4 runs (at most 128 atoms): from 53 s (1 face) to 7.8 min (12 faces) on 16 vCPUs, summing to 11 min.", "r²SCAN+rVV10 relaxation in a fixed cell, 3 runs (9 k-points, cell with vacuum): from 42 s (60 atoms, 5 steps) to 1.9 min (40 atoms, 7 steps) on 16 vCPUs, summing to 3.7 min.", "r²SCAN+rVV10 single point, 16 runs: from 12 s (40 atoms, 6 k-points, cell with vacuum) to 4.5 min (60 atoms, 25 k-points, cell with vacuum) on 16 vCPUs, summing to 22 min.", "r²SCAN+rVV10 single point with band energies, 3 runs: from 13 s (20 atoms, 36 k-points, bands at 1 k-point) to 71 s (60 atoms, 12 k-points, bands at 14 k-points, cell with vacuum) on 16 vCPUs, summing to 99 s.", "HSE06 single point (20 atoms, 24 k-points): 33 s on 32 vCPUs (Intel Xeon).", "HSE06 single point (40 atoms, 6 k-points, cell with vacuum): 2.9 min on 16 vCPUs (Intel Xeon).", "Together these used 11 vCPU-hours.", "These runs were for 5 cuts of its faces together."]}}